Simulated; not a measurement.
{"formula": "CsTl3Cl4", "space_group": "Cmmm", "property": "effective masses", "method": {"name": "r²SCAN+rVV10 without spin–orbit coupling or phonons, as the bare bands' conductivity masses, averaged over each edge's carriers at 300 K", "program": "The DFT code and BoltzTraP2 26.3.1", "known_error": "Without spin–orbit coupling, masses in compounds of Tl, Pb, Bi, Po or At can be far off, and in our tests on two lead chalcogenides were about four times the measured ones or more."}, "notes": ["A carrier's mass is the harmonic mean over directions.", "The distance to the next band is the least at one k-point, among the states within 0.1 eV of the edge.", "Spin–orbit coupling on its heavy atoms can change the masses markedly.", "Coordinates of k are in the reciprocal axes of the conventional cell.", "The remaining notes are on the crystal's structure and ground state.", "Without spin–orbit coupling, the gap in r²SCAN+rVV10 of a halide of Tl or Pb is typically about 10% too narrow.", "With spin–orbit coupling a gap in r²SCAN+rVV10 is usually too narrow, so it needn't be nearer the real one than the gap without."], "caution": "Some of these results are doubtful; see the notes after them.", "values": {"electron_mass_mₑ": 0.47, "electron_masses_by_direction_mₑ": {"along c": 0.34, "along a": 0.34, "along b": 1.6}, "electron_density_of_states_mass_mₑ": 0.87, "effective_density_of_conduction_states_at_300_K_per_cm3": 2.1e+19, "conduction_bottom_at": "zone-boundary point k = (0, 1, 0.5)", "distance_to_the_next_conduction_band_eV": 0.36, "hole_mass_mₑ": 0.55, "hole_masses_by_direction_mₑ": {"along b": 0.54, "along c": 0.55, "along a": 0.56}, "hole_density_of_states_mass_mₑ": 0.83, "effective_density_of_valence_states_at_300_K_per_cm3": 1.9e+19, "valence_top_at": "Γ", "distance_to_the_next_valence_band_eV": 0.29}, "structure": {"cell": {"a": 9.188, "b": 13.001, "c": 4.603}, "sites": [["Cs", "2a", 0, 0, 0], ["Tl", "2b", 0.5, 0, 0], ["Tl", "4f", 0.25, 0.25, 0.5], ["Cl", "4h", 0.2645, 0, 0.5], ["Cl", "4i", 0, 0.2567, 0]], "relaxed_in": "r²SCAN+rVV10", "starting_structure": "a calculated one from the Alexandria database"}, "ground_state": {"method": "r²SCAN+rVV10", "program": "dft", "energy_above_hull_meV_per_atom": 51, "magnetic_order": "none"}, "notes_on_the_results": {"notes": ["The valence band comes within 0.02 eV of its top at the zone-boundary point k = (0, 1, 0.5) too.", "With spin–orbit coupling the conduction bottom is at Γ, so the electrons' masses may differ from these."]}, "run_times": {"this_property": ["r²SCAN+rVV10 single point with band energies (8 atoms, 32 k-points, bands at 48 k-points): 18 s on 4 vCPUs (Intel Xeon).", "r²SCAN+rVV10 single point with band energies, 5 runs (8 atoms, 32 k-points): from 7 s (bands at 206 k-points) to 17 s (bands at 252 k-points) on 16 vCPUs, summing to 55 s.", "BoltzTraP2, band interpolation and Boltzmann transport (8 atoms, 4 bands, 705 irreducible k-points): 16 s on 4 vCPUs (Intel Xeon).", "Together these used 17 vCPU-minutes."]}}